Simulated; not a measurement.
{"film": "amorphous InGaZnO₄ of low density (5.24 g/cm³)", "defect": "one added H", "method": "Plane-wave PAW DFT in VASP 6.6.1, with the potentials In_d, Ga_d_GW, Zn, O and H, at 450 eV, in a periodic amorphous cell of about 72 metal atoms, made self-consistent at the one k-point (¼, ¼, ¼). Each run begins with a rough one in PBEsol, which in a charged cell gives a BRMIX warning, as it starts from neutral atoms. Every run is a single point at a structure that r²SCAN relaxed in our DFT code, in a cell that a learned potential had quenched. A defect's structure is a minimum from a search about one site. It needn't be the lowest there, nor its charge the stable one. The cell has one defect for about 100 O, and a uniform background cancels any charge. Its O are matched to the perfect film's by the least movement, which also names any vacant site, and a distance from the defect is from the nearest of that site and its H. r²SCAN and LAK are meta-GGAs, and HSE06 is a screened hybrid. A quadrupole coupling, as NMR sees it, is C_Q = eQV_zz/h, where V_zz is the largest principal value in size of the electric field gradient at the nucleus, with the atoms at rest and no spin. η is that tensor's asymmetry, from 0 to 1, and near 1 the sign of C_Q means little. Q is 2.85783 for ²H, −25.58 for ¹⁷O, 772 for ¹¹⁵In, 107 for ⁷¹Ga and 122 for ⁶⁷Zn, in mb (Pyykkö, Mol. Phys. 116, 1328, 2018), the last good to 8%. The cores are frozen, so their polarisation is left out. The atoms described are any H, any hydroxyl's O, the nearest metal to any H on metal and, where electrons are trapped, the nearby metal or pair of metals whose spheres gain most s electrons in r²SCAN. Beside an H, those must also match the metals that hold the electrons in our DFT code. If that leaves no O or no metal, the most changed one is added, which is that within 4 Å whose 1s level the defect moves most, up or down. In, Ga and Zn count as bonded to O within 2.65, 2.35 and 2.5 Å, and to H within 2.45, 2.2 and 2.25, and H to O within 1.3.", "film's_making": "The film is modelled by 8 cubic, periodic and stoichiometric cells of 168 atoms, with no surface and no hydrogen of their own. A learned potential cooled each from a melt, at 10 K/ps from 1,900 to 700 K, in a swollen box that it then released, which left it less dense, with wider voids. r²SCAN relaxed the cells to zero pressure, though a cube keeps a shear stress of about 1 GPa, and aged them: it put a vacancy (neutral, and +2) or a proton at each O, or a hydride beside each metal atom, relaxed, undid that and relaxed again, and kept any form that was over 0.04 eV lower with no O–O or metal–metal bond. A wider search can still find lower ones. A sputtered or ALD film isn't made so, and its structure may differ.", "known_errors": "Against PySCF's r²SCAN with all electrons in 11 small molecules, the gradients at In, Ga and Zn were on average 10 to 12% too small with the usual potentials, and 2 to 4% with semicore ones, which free the next s and p shells. With either they were about 4% too small at O, and 3% too large at H. In four cells of amorphous InGaZnO₄, semicore potentials raised In's by 10%, Ga's by 9% and Zn's by 4%. No value here is corrected for that. In five defects' cells with the usual potentials, a cutoff of 600 eV or four k-points moved an element's in r²SCAN by under 1% on average. No larger cell was tried, and no second code has repeated a film.", "lab_check": "Against seven measured couplings of Zn, Ga and O in crystalline oxides and hydroxides, r²SCAN's median miss was 20%, which misses our bar of 15%, LAK's 20% and HSE06's 18%. r²SCAN's were 20 to 26% too small at three Ga, 43% at the one Zn, and up to 17% too large at three O. With semicore potentials, which we tried afterwards, its median miss was 18%. We found none at In or H, or in a film.", "series": "Quadrupole couplings: added H atoms in amorphous InGaZnO₄ of low density (5.24 g/cm³)", "cell": {"name": "cell 7, site 102", "atoms_with_no_defect": "In24 Ga24 Zn24 O96", "side_Å": 13.43, "film's_density_g/cm³": 5.24}, "charge": "+1", "hydrogen_is": "a hydroxyl", "atoms_within_4_Å_of_the_defect_or_described_below,_by_their_numbers_in_this_cell,_xyz_in_Å": "H 168: 0.00 0.00 0.00; O 83: 0.75 0.05 0.65; O 144: -1.07 0.03 -1.19; Zn 69: -0.91 -1.99 -0.89; In 1: 2.21 1.09 -0.29; In 4: -1.93 1.78 -0.45; In 12: 0.55 -1.35 2.24; O 93: -0.66 -2.48 0.95; O 86: -0.38 2.85 0.47; O 118: 0.40 -2.46 -2.16; O 110: 2.59 0.16 -2.10; O 153: -0.51 -0.08 3.44; Zn 68: 1.29 -1.13 -3.17; In 7: -2.78 -0.32 -2.38; O 108: 2.58 -1.98 2.00; O 90: -2.88 2.10 1.51; O 78: 2.37 3.12 -0.27; O 102: 3.66 0.81 1.28; O 149: -2.85 -2.33 -1.55", "nuclei": [{"nucleus": "²H of atom 168", "is": "a hydroxyl's H", "neighbours_(and_how_many_O_each_metal_has)": "nearest O at 0.996 and 1.60 Å; its O has In at 2.02 Å (4 O), In at 2.12 Å (5 O)", "C_Q_MHz": {"r²SCAN": 0.198, "LAK": 0.196, "HSE06": 0.198}, "η": {"r²SCAN": 0.1, "LAK": 0.11, "HSE06": 0.11}}, {"nucleus": "¹⁷O of atom 83", "is": "a hydroxyl's O", "neighbours_(and_how_many_O_each_metal_has)": "In at 2.02 Å (4 O), In at 2.12 Å (5 O); H at 0.996 Å", "from_the_defect_Å": 1.0, "in_the_perfect_film": "In at 1.97 Å (4 O), Zn at 2.01 Å (4 O), In at 2.07 Å (5 O)", "moved_from_there_Å": 0.22, "in_the_perfect_film_in_r²SCAN": {"C_Q_MHz": -4.89, "η": 0.85}, "C_Q_MHz": {"r²SCAN": 6.94, "LAK": 6.62, "HSE06": 7.18}, "η": {"r²SCAN": 0.31, "LAK": 0.43, "HSE06": 0.28}}, {"nucleus": "⁶⁷Zn of atom 69", "is": "the most changed metal within 4 Å", "neighbours": "O at 1.89, 1.92, 2.05 and 2.08 Å; nearest metal In at 2.92 Å", "from_the_defect_Å": 2.36, "in_the_perfect_film": "O at 1.91, 1.95, 1.97 and 2.01 Å; nearest metal Zn at 3.03 Å", "moved_from_there_Å": 0.93, "in_the_perfect_film_in_r²SCAN": {"C_Q_MHz": 28.5, "η": 0.19}, "C_Q_MHz": {"r²SCAN": 21.4, "LAK": 21.6, "HSE06": 21.7}, "η": {"r²SCAN": 0.85, "LAK": 0.84, "HSE06": 0.88}}], "other_atoms_within_4_Å": {"columns": "the atom (and its neighbours), its distance from the defect in Å, C_Q in MHz in the perfect film in r²SCAN, the same here in r²SCAN, LAK and HSE06, and η here in r²SCAN", "rows": ["O 144 (In2Zn) 1.60 2.95 4.20 3.72 4.45 0.41", "In 1 (4 O) 2.48 -350 287 284 303 0.45", "In 4 (5 O) 2.66 184 -143 -142 -150 0.88", "In 12 (5 O) 2.67 203 173 171 183 0.66", "O 93 (InGaZn) 2.74 4.97 5.49 4.91 5.74 0.20", "O 86 (InGa2) 2.91 4.81 5.01 4.69 5.20 0.31", "O 118 (InZn2) 3.30 5.26 5.17 4.78 5.37 0.14", "O 110 (In3Zn) 3.34 3.10 -3.51 -3.19 -3.69 0.85", "O 153 (InZn2) 3.47 5.36 5.42 4.93 5.63 0.55", "Zn 68 (4 O) 3.60 -24.4 -22.1 -22.3 -23.1 0.38", "In 7 (5 O) 3.67 -197 307 302 325 0.60", "O 108 (InGaZn) 3.82 3.87 4.16 3.68 4.40 0.29", "O 90 (In2GaZn) 3.87 4.89 5.09 4.68 5.37 0.16", "O 78 (InGaZn) 3.92 4.84 4.80 4.41 5.02 0.80", "O 102 (In2GaZn) 3.96 -2.03 2.43 2.29 2.48 0.84", "O 149 (In2GaZn, was In2Ga) 3.99 4.62 -3.28 -3.04 -3.45 0.46"]}, "run_times": ["r²SCAN ground state, with core levels and field gradients, in VASP, 2 runs (168 to 169 atoms): 525 to 798 s each on 16 vCPUs (AMD EPYC, Intel Xeon).", "LAK ground state, with core levels and field gradients, in VASP (169 atoms): 1,017 s on 16 vCPUs (AMD EPYC).", "HSE06 ground state, with core levels and field gradients, in VASP (169 atoms): 3,435 s on 16 vCPUs (AMD EPYC)."]}